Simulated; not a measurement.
{"formula": "Fr3Sb", "space_group": "P6_3/mmc", "property": "Mössbauer parameters", "of": {"nucleus": "121Sb"}, "method": {"name": "r²SCAN+rVV10", "program": "dft", "known_error": "In our tests its isomer shifts missed 16 measured ones by 0.5 mm/s on average, and its quadrupole couplings missed 83 measured ones of various elements, three of them Sb's, by 10% in the median."}, "notes": ["The parameters are for atoms at rest. Velocities are for the γ ray of 37.13 keV. The coupling is eQVzz, for the ground level's tabulated quadrupole moment Q of −543 mb (Stone, IAEA, INDC(NDS)-0833, 2021).", "The isomer shift is against InSb, from the density at the nucleus by a straight line that is fitted to the measured shifts of 16 sites. In our tests that line put InSb itself at +0.47 mm/s, and not at zero. How well it ranks similar crystals hasn't been tested.", "Spin–orbit coupling is left out, which can move the gradients at and beside Sb. In our tests it moved some heavy elements' by next to nothing, and Bi's in Bi₂Se₃ by over half.", "The remaining notes are on the crystal's structure and ground state.", "Nearly all the compounds of Fr from which the hull is built are copies of like elements' compounds, so a missing competing phase is likelier than usual."], "caution": "The crystal's structure or ground state is in some doubt; see the notes after the results.", "values": {"sites": {"Sb": {"isomer_shift_mm_per_s": 0.39, "quadrupole_coupling_mm_per_s": -1.25, "Vzz_1e21_V_per_m2": 2.86, "asymmetry": 0, "Vzz_axis": "along c (towards a neighbouring Fr)"}}}, "structure": {"cell": {"a": 6.667, "c": 11.856}, "sites": [["Fr", "2b", 0, 0, 0.25], ["Fr", "4f", "1/3", "2/3", 0.5824], ["Sb", "2c", "1/3", "2/3", 0.25]], "relaxed_in": "r²SCAN+rVV10", "starting_structure": "a guess, made by putting other elements into another crystal's structure, with its cell estimated from like compounds, by learned potentials and a fit to DFT's volumes"}, "ground_state": {"method": "r²SCAN+rVV10", "program": "dft", "energy_above_hull_meV_per_atom": 12, "magnetic_order": "none"}, "notes_on_the_results": {"notes": ["By Löwdin's projections, Sb's valence shell holds 1.84 s and 4.69 p electrons, of which the p orbital along the axis of Vzz holds 1.55 electrons, and the two across it 1.57 each on average. These counts move charge from anions to cations, so they compare only between sites with like neighbours, and to about 0.03 electron. In our tests an imbalance of under 0.2 electron followed the gradient poorly. In a few test crystals an s electron was worth about −19 mm/s of shift, and a p electron +1.", "The remaining notes are on the crystal's structure and ground state.", "The crystal lies 12 meV per atom above another structure of this formula, one built by analogy with a form of Cs₃Sb, in space group Fm-3m.", "The ground state's bands, in r²SCAN+rVV10, touch or overlap only slightly, and that functional can close a real gap.", "Spin–orbit coupling takes the ground state's density of states at the Fermi level from 0.07 to 0.23 per eV per atom."]}, "run_times": {"this_property": ["r²SCAN+rVV10 single point with electric field gradients, 2 runs (8 atoms): 18 s (600 k-points) and 25 s (1,008 k-points) on 16 vCPUs (Intel Xeon).", "r²SCAN+rVV10 single point (8 atoms, 320 k-points): 88 s on 4 vCPUs (Intel Xeon).", "Together these used 17 vCPU-minutes."]}}